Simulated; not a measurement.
{"formula": "Hf2N2S", "space_group": "P6_3/mmc", "property": "refractive index and optical absorption", "method": {"name": "r²SCAN by independent particles, moved to HSE06's gap, without excitons, local fields, phonons or spin–orbit coupling", "program": "dft", "known_error": "In our tests on 54 crystals with direct gaps over 1.2 eV, it missed the refractive index measured below the gap by 3% on average, while Abbe numbers were about a quarter too high, and absorption near the edge was often only half the measured."}, "notes": ["The onsets share the error of HSE06's gap. In our tests on 150 semiconductors to which it gave 1 to 4 eV, HSE06 missed the measured gap by 0.3 eV on average, and was up to about 1 eV too narrow in ionic ones.", "The remaining notes are on the crystal's structure and ground state.", "The gap in r²SCAN is typically 20 to 30% too narrow, by our tests."], "caution": "Some of these results are doubtful; see the notes after them.", "values": {"refractive_index_at_long_wavelengths": 2.74, "electronic_permittivity": 7.48, "refractive_index_at_589_nm": 2.86, "refractive_index_at_589_nm_by_polarisation": {"across c": 2.86, "along c": 2.87}, "birefringence_at_long_wavelengths": 0.015, "birefringence_at_589_nm": 0.015, "abbe_number": null, "onset_of_direct_absorption_at_1_per_μm_eV": 3.81, "onset_above_band_gap_eV": 2.04, "onset_of_direct_absorption_at_10_per_μm_eV": 4.05, "direct_absorption_at_589_nm_per_μm": 0, "efficiency_of_an_ideal_solar_cell_0.5_μm_thick_by_direct_absorption_percent": 0.4}, "structure": {"cell": {"a": 3.581, "c": 12.791}, "sites": [["Hf", "4f", "1/3", "2/3", 0.1021], ["N", "4f", "1/3", "2/3", 0.5678], ["S", "2b", 0, 0, 0.25]], "relaxed_in": "r²SCAN", "starting_structure": "a calculated one from the Open Quantum Materials Database"}, "ground_state": {"method": "r²SCAN", "program": "dft", "energy_above_hull_meV_per_atom": 0, "magnetic_order": "none"}, "notes_on_the_results": {"notes": ["Every transition is moved up by 0.62 eV, which makes the least direct gap 2.96 eV, as in HSE06. The band gap in HSE06 is 1.77 eV, and without phonons nothing is absorbed between the two.", "The transition across r²SCAN's least direct gap, at K, is weak: its Kane energy 2|p|²/m is 0.04 eV, as a mean over polarisations (0.00 across c and 0.12 along c). The first transition at that point whose mean Kane energy is 1 eV or more lies 1.87 eV higher.", "Direct absorption that is under 1 per μm, but can still matter in a thick piece, begins at the least direct gap of 2.96 eV.", "Some polarisation reaches 1 per μm at 3.76 eV, and at 3.84 eV all of them do, a spread of 0.08 eV. By axis, it is first reached at 3.84 eV across c and 3.76 eV along c.", "Up to 10 eV, the mean ε₂, smoothed by 0.1 eV, has peaks of 12 at 5.5 eV, 12 at 6.4 eV and 12 at 7.4 eV.", "The mean index rises by 0.1025 from 656 to 486 nm, for an Abbe number of 18.2, which doesn't count, since with phonons the crystal would absorb some of that light across its indirect gap.", "Sunlight (AM1.5G) offers 20.4 mA/cm² above the band gap of 1.77 eV, of which a film 500 nm thick on a mirror, with no reflection at its front, absorbs 0.3 by direct transitions. With only the radiative loss of a perfect absorber with that gap, a film's efficiency would be 0.4%. With so indirect a gap a real film also absorbs with a phonon's help, as silicon does, and could be far more efficient."]}, "run_times": {"this_property": ["HSE06 single point with band energies (10 atoms, 192 k-points, bands at 2 k-points): 42 s on 16 vCPUs (AMD EPYC).", "r²SCAN single point with independent-particle optics (10 atoms, 192 k-points, 119 bands, k·p interpolation between the k-points): 57 s on 4 vCPUs (AMD EPYC).", "r²SCAN single point with independent-particle optics (10 atoms, 192 k-points, 1 k-point for the optics, 35 empty bands): 11 s on 4 vCPUs (AMD EPYC).", "Together these used 16 vCPU-minutes."]}}